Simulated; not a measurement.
{"formula": "SrCa5P4", "space_group": "C2/m", "property": "relaxed structure and formation energy", "method": {"name": "r²SCAN+rVV10", "program": "dft"}, "notes": ["A learned potential took the relaxation's first steps, and DFT finished it. No distortion of lower symmetry was looked for, except any that an order of spins or orbitals brings, so the crystal may be unstable against one.", "The hull is built from a list of measured and predicted phases of these elements, in the same method. Most of those were relaxed by a learned potential and then loosely by DFT, which in a few left the potential's cell as it was.", "A label such as Ca1 counts that element's sites, in the structure's order.", "The formation energy is relative to fcc Sr (ferromagnetic in r²SCAN+rVV10, unlike the real metal; the moments lower that metal by about 8 meV per Sr atom), fcc Ca and black P (measured enthalpies usually start from red P or else from white P, which lies higher).", "Our list of phases has no other structure of this formula, so none was compared."], "caution": "Some of these results are doubtful; see the notes after them.", "values": {"formation_energy_eV_per_atom": -1.257, "energy_above_hull_meV_per_atom": 85, "cohesive_energy_eV_per_atom": 3.98, "band_gap_eV": 0.8, "gap_is_direct": false, "least_direct_gap_eV": 0.99, "density_g_per_cm3": 2.52, "volume_Å3_per_atom": 27.18, "magnetic_order": "none", "dimensions_of_bonding": 3, "is_polar": false, "nearest_neighbours_Å": {"Ca–P": 2.74, "Sr–P": 3.07}, "neighbours": {"Sr": "6 P (4 at 3.07 and 2 at 3.46 Å) [SrP₆ octahedron, uneven bonds, angles 83 to 97°]", "Ca1": "4 P at 2.90 Å [CaP₄ square, angles 76 to 104°]", "Ca2": "4 P (1 at 2.74, 2 at 2.92 and 1 at 2.96 Å) [CaP₄ tetrahedron, angles 103 to 117°]", "Ca3": "5 P (4 at 2.89 to 3.05 and 1 at 3.45 Å)", "P1": "6 Ca (4 at 2.92, 1 at 2.96 and 1 at 3.05 Å) and 1 Sr at 3.46 Å", "P2": "5 Ca (4 at 2.74 to 2.90 and 1 at 3.45 Å) and 2 Sr at 3.07 Å"}, "shortest_distances_of_other_pairs_Å": {"Ca–Ca": 3.45, "Sr–Ca": 3.62}, "lowest_mixture_of_other_formulas": [{"formula": "Ca3P2", "space_group": "C2/m", "share_of_atoms": 0.5, "formation_energy_eV_per_atom": -1.333, "structure_is_from": "OQMD"}, {"formula": "SrCa2P2", "space_group": "P-3m1", "share_of_atoms": 0.5, "formation_energy_eV_per_atom": -1.351, "structure_is_from": "Alexandria"}], "energy_above_that_mixture_meV_per_atom": 85}, "structure": {"cell": {"a": 16.436, "b": 4.583, "c": 7.246, "beta": 95.22}, "sites": [["Sr", "2a", 0, 0, 0], ["Ca", "2c", 0, 0, 0.5], ["Ca", "4i", 0.3286, 0, 0.0065], ["Ca", "4i", 0.341, 0, 0.5245], ["P", "4i", 0.1909, 0, 0.2435], ["P", "4i", 0.463, 0, 0.2608]], "relaxed_in": "r²SCAN+rVV10", "before_relaxation": {"source": "a calculated one from the Alexandria database", "space_group": "C2/m", "cell": {"a": 17.094, "b": 4.527, "c": 7.277, "beta": 93.97}, "sites": [["Sr", "2a", 0, 0, 0], ["Ca", "2c", 0, 0, 0.5], ["Ca", "4i", 0.328, 0, 0.0076], ["Ca", "4i", 0.3365, 0, 0.5168], ["P", "4i", 0.1916, 0, 0.2442], ["P", "4i", 0.4567, 0, 0.2607]]}}, "notes_on_the_results": {"notes": ["Through its 6 P, Sr shares edges with 2 Sr and 10 Ca, and corners with 12 Ca. Through its 4 P, Ca1 shares edges with 2 Sr and 6 Ca, and corners with 4 Sr and 4 Ca (Ca–P–Ca 121°). Through its 4 P, Ca2 shares edges with 2 Sr and 4 Ca, and corners with 1 Sr and 11 Ca (Ca–P–Ca 103 to 165°). Through its 5 P, Ca3 shares edges with 2 Sr and 7 Ca, and corners with 3 Sr and 9 Ca (Ca–P–Ca 104 to 165°).", "No moments survive from a start with parallel spins.", "The band gap is indirect, from the zone-boundary point k = (1, 0, 0) to a point near k = (1, 0.39, 0). The least direct gap lies at the zone-boundary point k = (1, 0, 0). Here k is in the reciprocal axes of the conventional cell.", "At its size, the gap in r²SCAN+rVV10 is typically 20 to 40% too narrow, by our tests, and can be under half the real one."], "on_the_method": {"known_error": "On compounds with a large volume per atom in our tests, it missed measured formation enthalpies by 0.06 eV per atom and volumes by 1.7% on average. Its competing phases and elements may have used any of our builds. Put on one zero, their energies agreed within 0.13 meV per atom in nine of ten, but about one magnetic run in fifty ended in another state."}}, "run_times": {"relaxation_and_ground_state": ["The learned potential PET-MAD, first guess at the structure, which DFT may not use (10 atoms): 10 s on 4 vCPUs (AMD EPYC).", "r²SCAN+rVV10 single point (10 atoms, 36 k-points, spin-polarised): 13 s on 4 vCPUs (AMD EPYC).", "r²SCAN+rVV10 single point (10 atoms, 162 k-points): 6 s on 16 vCPUs (AMD EPYC).", "r²SCAN+rVV10 relaxation, 2 runs (10 atoms): 7 s (80 k-points, 2 steps) and 9 s (36 k-points, 6 steps) on 16 vCPUs (AMD EPYC).", "r²SCAN+rVV10 single point with band energies, 3 runs (10 atoms, 120 k-points): from 8 s (bands at 24 k-points) to 11 s (bands at 159 k-points) on 16 vCPUs (AMD EPYC), summing to 28 s.", "Together these used 15 vCPU-minutes."]}}